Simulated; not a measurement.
{"material": "monolayer MoTe₂ on As(01-12)", "family": "contacts to monolayer semiconductors", "design": {"channel": "MoTe2", "contact": "As", "face": "(01-12)"}, "system": "monolayer MoTe₂ on As(01-12)", "channel": "MoTe₂", "contact": "As", "contact_structure": "arsenic type", "contact_face": "(01-12)", "method": "One unstrained sheet on a slab of the contact, relaxed in r²SCAN+rVV10 by our DFT code, with 0.1 eV of Gaussian smearing, from a structure that the learned potential PET-MAD had chosen and relaxed. The free sheet's HSE06 band edges, with spin–orbit shifts from r²SCAN in VASP, are placed by the electrostatic potential at the sheet's innermost atoms. The values are the cells' weighted mean.", "check_against_measurements": {"summary": "Against published spectra of 18 monolayers on clean conductors (such as those of Bruix et al.), hole barriers were 0.20 eV off (root mean square, and 0.64 at worst), and the change from one channel to another 0.13 eV off, while three monolayer transistors' electron barriers (Xing et al. and Liu et al.) were 0.16 to 0.63 eV under the calculated ones. The change from one contact to another is much less sure: in those spectra it was 0.23 eV off, no better than predicting no change (0.20), and in devices, mostly of thicker flakes that were calculated as one sheet, it was 0.34 eV off against 0.42, a gain that rests on one laboratory's series, with only 5 of 14 large calculated changes measured at half their size or more. One more measured contact gave no result, as its relaxation didn't settle. A later comparison, with one spectrum each of MoSSe, WSSe, PtTe₂, phosphorene, arsenene and PbI₂ (such as that of Sakano et al.), was worse: their hole barriers were 0.38 eV off (0.73 for phosphorene), and a change of channel 0.41 eV, against 0.73 for predicting none. Beyond those, only the dichalcogenides of Mo and W, PtSe₂, InSe and GaSe were compared. The other properties, the metallic compounds and most of the other contacts weren't.", "properties": {"electron barrier": {"bar": "missed, with an error of 0.23 eV in a change of contact in spectra, against 0.20 for predicting no change, though it met the bar in devices and, over all the spectra, for a change of channel", "least_change_taken_as_resolved": "0.45 eV"}, "hole barrier": {"bar": "missed, with an error of 0.23 eV in a change of contact in spectra, against 0.20 for predicting no change, though it met the bar in devices and, over all the spectra, for a change of channel", "least_change_taken_as_resolved": "0.45 eV"}}, "failed": {"a barrier's change between two contacts, against spectra": "an error in a change of 0.23 eV, against a bar of 0.40 and 0.20 for predicting no change, though it beat that against devices"}}, "limits": "This is an ideal, clean and static contact to an undoped sheet, unlike a metal that is evaporated straight onto one. The free sheet's edges are moved rigidly, which leaves out the contact's screening of the gap and the mixing of their states. Barriers read from transistors can be far lower. Only pure Fe, Co and Ni have spin, and no charge density wave is looked for, though a contact's free top layer can relax into one. The sheet can shift one thin slab's work function by up to about 0.3 eV.", "definitions": "The electron barrier is the sheet's conduction edge less the Fermi level, and the hole barrier the Fermi level less its valence edge. The spacing is between the two facing planes of atoms. The work of separation parts the two without letting either relax.", "free_sheet": {"structure": "2H", "lattice_A": [3.539, 3.539], "ionisation_energy_eV": 5.079, "electron_affinity_eV": 3.703}, "values": {"electron_barrier_eV": 0.673, "hole_barrier_eV": 0.703, "work_function_of_slab_underside_eV": 4.483, "vacuum_level_change_on_adding_sheet_eV": -0.107, "rigid_work_of_separation_J_per_m2": 0.36, "spacing_between_outer_planes_A": 3.488}, "cells": [{"contact_thickness": "8 planes", "contact_strains": [0.0316, -0.0001], "area_A2": 130.14, "weight": 0.5, "values": {"electron_barrier_eV": 0.511, "hole_barrier_eV": 0.865, "work_function_of_slab_underside_eV": 4.209, "vacuum_level_change_on_adding_sheet_eV": 0.005, "rigid_work_of_separation_J_per_m2": 0.361, "spacing_between_outer_planes_A": 3.469}, "largest_force_eV_per_A": 0.013, "structure_from_learned_potential": {"cell_A": [[-1.769, 9.194, 0.0], [-14.155, 0.0, 0.0], [0.0, 0.0, 29.341]], "symbols": ["Mo", "Te", "Te", "Mo", "Te", "Te", "Mo", "Te", "Te", "Mo", "Te", "Te", "Mo", "Te", "Te", "Mo", "Te", "Te", "Mo", "Te", "Te", "Mo", "Te", "Te", "Mo", "Te", "Te", "Mo", "Te", "Te", "Mo", "Te", "Te", "Mo", "Te", "Te", "As", "As", "As", "As", "As", "As", "As", "As", "As", "As", "As", "As", "As", "As", "As", "As", "As", "As", "As", "As", "As", "As", "As", "As", "As", "As", "As", "As", "As", "As", "As", "As", "As", "As", "As", "As", "As", "As", "As", "As", "As", "As", "As", "As", "As", "As", "As", "As", "As", "As", "As", "As", "As", "As", "As", "As", "As", "As", "As", "As", "As", "As", "As", "As"], "positions_A": [[-17.126, 5.671, 20.542], [-17.124, 7.713, 22.331], [-17.134, 7.718, 18.738], [-18.901, 8.734, 20.546], [-18.892, 10.778, 22.333], [-18.9, 10.779, 18.745], [-20.668, 11.799, 20.547], [-20.662, 13.841, 22.337], [-20.662, 13.843, 18.747], [-13.589, 5.667, 20.537], [-13.589, 7.709, 22.327], [-13.586, 7.707, 18.732], [-15.357, 8.735, 20.535], [-15.357, 10.774, 22.327], [-15.354, 10.779, 18.731], [-17.125, 11.803, 20.537], [-17.124, 13.84, 22.33], [-17.128, 13.848, 18.73], [-10.054, 5.662, 20.542], [-10.055, 7.703, 22.332], [-10.044, 7.702, 18.739], [-11.821, 8.73, 20.538], [-11.824, 10.767, 22.332], [-11.818, 10.769, 18.732], [-13.588, 11.795, 20.538], [-13.591, 13.835, 22.33], [-13.59, 13.833, 18.733], [-6.51, 5.669, 20.547], [-6.51, 7.708, 22.341], [-6.513, 7.712, 18.744], [-8.281, 8.728, 20.549], [-8.281, 10.771, 22.339], [-8.283, 10.769, 18.749], [-10.055, 11.789, 20.548], [-10.052, 13.834, 22.334], [-10.045, 13.83, 18.748], [-5.09, 7.2, 15.196], [-2.663, 3.745, 15.196], [-0.234, 0.3, 15.196], [-10.632, 8.364, 15.192], [-8.203, 4.922, 15.182], [-5.759, 1.467, 15.186], [-13.72, 6.05, 15.196], [-11.288, 2.606, 15.198], [-8.784, 2.456, 15.197], [-8.129, 8.203, 15.197], [-5.693, 4.743, 15.19], [-14.316, 3.598, 15.198], [-13.652, 9.346, 15.196], [-11.213, 5.899, 15.196], [-3.248, 1.282, 15.184], [-2.586, 7.032, 15.191], [-2.341, 6.661, 12.767], [-14.063, 3.213, 12.767], [-13.4, 8.96, 12.767], [-7.87, 7.81, 12.767], [-5.438, 4.362, 12.767], [-3.005, 0.915, 12.767], [-10.967, 5.512, 12.767], [-8.534, 2.064, 12.767], [-6.028, 1.856, 12.757], [-5.365, 7.602, 12.757], [-2.932, 4.155, 12.757], [-11.558, 3.006, 12.757], [-10.894, 8.752, 12.757], [-8.461, 5.304, 12.757], [-0.499, 0.707, 12.757], [-13.99, 6.453, 12.757], [-13.972, 6.426, 9.477], [-11.539, 2.979, 9.477], [-10.875, 8.725, 9.477], [-5.346, 7.576, 9.477], [-2.913, 4.128, 9.477], [-0.48, 0.68, 9.477], [-8.442, 5.277, 9.477], [-6.009, 1.83, 9.477], [-3.504, 1.622, 9.448], [-2.84, 7.368, 9.448], [-14.562, 3.92, 9.448], [-9.033, 2.771, 9.448], [-8.369, 8.517, 9.448], [-5.936, 5.07, 9.448], [-12.129, 0.472, 9.448], [-11.466, 6.219, 9.448], [-11.447, 6.192, 7.04], [-9.014, 2.744, 7.04], [-8.351, 8.491, 7.04], [-2.821, 7.341, 7.04], [-14.543, 3.894, 7.04], [-12.11, 0.446, 7.04], [-5.918, 5.043, 7.04], [-3.485, 1.595, 7.04], [-0.979, 1.387, 7.0], [-14.47, 7.134, 7.0], [-12.038, 3.686, 7.0], [-6.508, 2.536, 7.0], [-5.845, 8.283, 7.0], [-3.412, 4.835, 7.0], [-9.605, 0.238, 7.0], [-8.941, 5.984, 7.0]]}, "structure_after_dft": {"cell_A": [[-1.769, 9.194, 0.0], [-14.155, 0.0, 0.0], [0.0, 0.0, 29.341]], "symbols": ["Mo", "Te", "Te", "Mo", "Te", "Te", "Mo", "Te", "Te", "Mo", "Te", "Te", "Mo", "Te", "Te", "Mo", "Te", "Te", "Mo", "Te", "Te", "Mo", "Te", "Te", "Mo", "Te", "Te", "Mo", "Te", "Te", "Mo", "Te", "Te", "Mo", "Te", "Te", "As", "As", "As", "As", "As", "As", "As", "As", "As", "As", "As", "As", "As", "As", "As", "As", "As", "As", "As", "As", "As", "As", "As", "As", "As", "As", "As", "As", "As", "As", "As", "As", "As", "As", "As", "As", "As", "As", "As", "As", "As", "As", "As", "As", "As", "As", "As", "As", "As", "As", "As", "As", "As", "As", "As", "As", "As", "As", "As", "As", "As", "As", "As", "As"], "positions_A": [[-17.128, 5.665, 20.477], [-17.126, 7.712, 22.268], [-17.138, 7.714, 18.688], [-18.907, 8.727, 20.483], [-18.892, 10.776, 22.271], [-18.908, 10.775, 18.695], [-20.675, 11.796, 20.49], [-20.659, 13.839, 22.284], [-20.673, 13.836, 18.69], [-13.591, 5.664, 20.478], [-13.601, 7.705, 22.274], [-13.581, 7.71, 18.679], [-15.358, 8.736, 20.469], [-15.366, 10.771, 22.271], [-15.348, 10.784, 18.674], [-17.124, 11.801, 20.47], [-17.129, 13.838, 22.271], [-17.127, 13.848, 18.676], [-10.058, 5.653, 20.506], [-10.058, 7.699, 22.298], [-10.042, 7.691, 18.717], [-11.821, 8.723, 20.494], [-11.835, 10.76, 22.298], [-11.814, 10.763, 18.7], [-13.589, 11.79, 20.487], [-13.604, 13.83, 22.287], [-13.586, 13.832, 18.688], [-6.509, 5.666, 20.498], [-6.504, 7.705, 22.297], [-6.528, 7.705, 18.694], [-8.28, 8.72, 20.511], [-8.276, 10.768, 22.303], [-8.302, 10.762, 18.717], [-10.058, 11.779, 20.518], [-10.049, 13.834, 22.299], [-10.053, 13.816, 18.729], [-5.094, 7.192, 15.233], [-2.673, 3.741, 15.237], [-0.243, 0.296, 15.234], [-10.641, 8.364, 15.22], [-8.205, 4.918, 15.207], [-5.757, 1.458, 15.215], [-13.73, 6.046, 15.235], [-11.298, 2.607, 15.234], [-8.785, 2.459, 15.147], [-8.127, 8.202, 15.146], [-5.692, 4.743, 15.135], [-14.316, 3.596, 15.145], [-13.655, 9.35, 15.145], [-11.218, 5.905, 15.143], [-3.248, 1.285, 15.128], [-2.585, 7.034, 15.136], [-2.341, 6.661, 12.712], [-14.063, 3.213, 12.712], [-13.4, 8.96, 12.712], [-7.87, 7.81, 12.712], [-5.438, 4.362, 12.712], [-3.005, 0.915, 12.712], [-10.967, 5.512, 12.712], [-8.534, 2.064, 12.712], [-6.028, 1.856, 12.777], [-5.365, 7.602, 12.777], [-2.932, 4.155, 12.777], [-11.558, 3.006, 12.777], [-10.894, 8.752, 12.777], [-8.461, 5.304, 12.777], [-0.499, 0.707, 12.777], [-13.99, 6.453, 12.777], [-13.972, 6.426, 9.609], [-11.539, 2.979, 9.609], [-10.875, 8.725, 9.609], [-5.346, 7.576, 9.609], [-2.913, 4.128, 9.609], [-0.48, 0.68, 9.609], [-8.442, 5.277, 9.609], [-6.009, 1.83, 9.609], [-3.504, 1.622, 9.465], [-2.84, 7.368, 9.465], [-14.562, 3.92, 9.465], [-9.033, 2.771, 9.465], [-8.369, 8.517, 9.465], [-5.936, 5.07, 9.465], [-12.129, 0.472, 9.465], [-11.466, 6.219, 9.465], [-11.447, 6.192, 7.048], [-9.014, 2.744, 7.048], [-8.351, 8.491, 7.048], [-2.821, 7.341, 7.048], [-14.543, 3.894, 7.048], [-12.11, 0.446, 7.048], [-5.918, 5.043, 7.048], [-3.485, 1.595, 7.048], [-0.979, 1.387, 7.13], [-14.47, 7.134, 7.13], [-12.038, 3.686, 7.13], [-6.508, 2.536, 7.13], [-5.845, 8.283, 7.13], [-3.412, 4.835, 7.13], [-9.605, 0.238, 7.13], [-8.941, 5.984, 7.13]]}}, {"contact_thickness": "10 planes", "contact_strains": [0.0316, -0.0001], "area_A2": 130.14, "weight": 0.5, "values": {"electron_barrier_eV": 0.835, "hole_barrier_eV": 0.541, "work_function_of_slab_underside_eV": 4.758, "vacuum_level_change_on_adding_sheet_eV": -0.218, "rigid_work_of_separation_J_per_m2": 0.36, "spacing_between_outer_planes_A": 3.507}, "largest_force_eV_per_A": 0.029, "structure_from_learned_potential": {"cell_A": [[-1.769, 9.194, 0.0], [-14.155, 0.0, 0.0], [0.0, 0.0, 32.089]], "symbols": ["Mo", "Te", "Te", "Mo", "Te", "Te", "Mo", "Te", "Te", "Mo", "Te", "Te", "Mo", "Te", "Te", "Mo", "Te", "Te", "Mo", "Te", "Te", "Mo", "Te", "Te", "Mo", "Te", "Te", "Mo", "Te", "Te", "Mo", "Te", "Te", "Mo", "Te", "Te", "As", "As", "As", "As", "As", "As", "As", "As", "As", "As", "As", "As", "As", "As", "As", "As", "As", "As", "As", "As", "As", "As", "As", "As", "As", "As", "As", "As", "As", "As", "As", "As", "As", "As", "As", "As", "As", "As", "As", "As", "As", "As", "As", "As", "As", "As", "As", "As", "As", "As", "As", "As", "As", "As", "As", "As", "As", "As", "As", "As", "As", "As", "As", "As", "As", "As", "As", "As", "As", "As", "As", "As", "As", "As", "As", "As", "As", "As", "As", "As"], "positions_A": [[-17.138, 5.665, 23.273], [-17.138, 7.706, 25.063], [-17.14, 7.714, 21.472], [-18.912, 8.729, 23.276], [-18.904, 10.772, 25.064], [-18.911, 10.774, 21.472], [-20.678, 11.795, 23.279], [-20.671, 13.836, 25.07], [-20.678, 13.837, 21.474], [-13.598, 5.665, 23.282], [-13.607, 7.705, 25.075], [-13.591, 7.704, 21.475], [-15.367, 8.732, 23.274], [-15.374, 10.77, 25.068], [-15.358, 10.778, 21.472], [-17.138, 11.798, 23.269], [-17.14, 13.834, 25.065], [-17.133, 13.847, 21.468], [-10.067, 5.655, 23.298], [-10.063, 7.7, 25.087], [-10.059, 7.696, 21.5], [-11.833, 8.725, 23.293], [-11.835, 10.764, 25.089], [-11.828, 10.762, 21.488], [-13.598, 11.792, 23.289], [-13.606, 13.831, 25.084], [-13.599, 13.828, 21.481], [-6.52, 5.666, 23.285], [-6.515, 7.705, 25.079], [-6.53, 7.709, 21.479], [-8.292, 8.725, 23.297], [-8.285, 10.769, 25.085], [-8.304, 10.766, 21.496], [-10.067, 11.785, 23.302], [-10.057, 13.833, 25.086], [-10.065, 13.825, 21.503], [-5.056, 7.144, 18.017], [-2.637, 3.692, 18.018], [-0.208, 0.246, 18.01], [-10.611, 8.328, 17.974], [-8.17, 4.879, 17.955], [-5.721, 1.414, 17.978], [-13.697, 6.001, 18.008], [-11.27, 2.567, 18.0], [-8.78, 2.44, 17.916], [-8.114, 8.184, 17.916], [-5.672, 4.722, 17.911], [-14.303, 3.576, 17.922], [-13.644, 9.33, 17.921], [-11.211, 5.886, 17.918], [-3.23, 1.259, 17.905], [-2.571, 7.006, 17.913], [-2.341, 6.661, 15.433], [-14.063, 3.213, 15.433], [-13.4, 8.96, 15.433], [-7.87, 7.81, 15.433], [-5.438, 4.362, 15.433], [-3.005, 0.915, 15.433], [-10.967, 5.512, 15.433], [-8.534, 2.064, 15.433], [-6.028, 1.856, 15.424], [-5.365, 7.602, 15.424], [-2.932, 4.155, 15.424], [-11.558, 3.006, 15.424], [-10.894, 8.752, 15.424], [-8.461, 5.304, 15.424], [-0.499, 0.707, 15.424], [-13.99, 6.453, 15.424], [-13.972, 6.426, 12.577], [-11.539, 2.979, 12.577], [-10.875, 8.725, 12.577], [-5.346, 7.576, 12.577], [-2.913, 4.128, 12.577], [-0.48, 0.68, 12.577], [-8.442, 5.277, 12.577], [-6.009, 1.83, 12.577], [-3.504, 1.622, 12.428], [-2.84, 7.368, 12.428], [-14.562, 3.92, 12.428], [-9.033, 2.771, 12.428], [-8.369, 8.517, 12.428], [-5.936, 5.07, 12.428], [-12.129, 0.472, 12.428], [-11.466, 6.219, 12.428], [-11.447, 6.192, 9.746], [-9.014, 2.744, 9.746], [-8.351, 8.491, 9.746], [-2.821, 7.341, 9.746], [-14.543, 3.894, 9.746], [-12.11, 0.446, 9.746], [-5.918, 5.043, 9.746], [-3.485, 1.595, 9.746], [-0.979, 1.387, 9.689], [-14.47, 7.134, 9.689], [-12.038, 3.686, 9.689], [-6.508, 2.536, 9.689], [-5.845, 8.283, 9.689], [-3.412, 4.835, 9.689], [-9.605, 0.238, 9.689], [-8.941, 5.984, 9.689], [-8.922, 5.958, 7.177], [-6.489, 2.51, 7.177], [-5.826, 8.256, 7.177], [-14.452, 7.107, 7.177], [-12.019, 3.659, 7.177], [-9.586, 0.211, 7.177], [-3.393, 4.808, 7.177], [-0.96, 1.36, 7.177], [-12.609, 1.153, 7.0], [-11.946, 6.899, 7.0], [-9.513, 3.451, 7.0], [-3.984, 2.302, 7.0], [-3.32, 8.048, 7.0], [-0.887, 4.6, 7.0], [-7.08, 0.004, 7.0], [-6.416, 5.75, 7.0]]}, "structure_after_dft": {"cell_A": [[-1.769, 9.194, 0.0], [-14.155, 0.0, 0.0], [0.0, 0.0, 32.089]], "symbols": ["Mo", "Te", "Te", "Mo", "Te", "Te", "Mo", "Te", "Te", "Mo", "Te", "Te", "Mo", "Te", "Te", "Mo", "Te", "Te", "Mo", "Te", "Te", "Mo", "Te", "Te", "Mo", "Te", "Te", "Mo", "Te", "Te", "Mo", "Te", "Te", "Mo", "Te", "Te", "As", "As", "As", "As", "As", "As", "As", "As", "As", "As", "As", "As", "As", "As", "As", "As", "As", "As", "As", "As", "As", "As", "As", "As", "As", "As", "As", "As", "As", "As", "As", "As", "As", "As", "As", "As", "As", "As", "As", "As", "As", "As", "As", "As", "As", "As", "As", "As", "As", "As", "As", "As", "As", "As", "As", "As", "As", "As", "As", "As", "As", "As", "As", "As", "As", "As", "As", "As", "As", "As", "As", "As", "As", "As", "As", "As", "As", "As", "As", "As"], "positions_A": [[-17.136, 5.666, 23.243], [-17.137, 7.711, 25.035], [-17.143, 7.715, 21.453], [-18.914, 8.727, 23.245], [-18.905, 10.776, 25.034], [-18.911, 10.775, 21.457], [-20.683, 11.794, 23.247], [-20.673, 13.838, 25.04], [-20.676, 13.837, 21.45], [-13.6, 5.663, 23.244], [-13.606, 7.705, 25.04], [-13.596, 7.706, 21.444], [-15.368, 8.734, 23.238], [-15.373, 10.772, 25.037], [-15.362, 10.779, 21.44], [-17.134, 11.801, 23.238], [-17.139, 13.838, 25.038], [-17.136, 13.847, 21.443], [-10.067, 5.653, 23.26], [-10.063, 7.7, 25.051], [-10.059, 7.693, 21.471], [-11.832, 8.722, 23.254], [-11.838, 10.762, 25.053], [-11.83, 10.761, 21.459], [-13.599, 11.789, 23.25], [-13.608, 13.83, 25.047], [-13.601, 13.828, 21.45], [-6.52, 5.665, 23.249], [-6.518, 7.704, 25.048], [-6.529, 7.706, 21.448], [-8.29, 8.722, 23.259], [-8.288, 10.768, 25.052], [-8.304, 10.764, 21.465], [-10.066, 11.781, 23.266], [-10.058, 13.833, 25.05], [-10.065, 13.822, 21.477], [-5.072, 7.157, 17.957], [-2.649, 3.705, 17.96], [-0.218, 0.259, 17.958], [-10.619, 8.333, 17.934], [-8.181, 4.883, 17.922], [-5.735, 1.423, 17.935], [-13.708, 6.012, 17.96], [-11.278, 2.578, 17.953], [-8.783, 2.44, 17.874], [-8.121, 8.183, 17.874], [-5.686, 4.724, 17.866], [-14.308, 3.574, 17.874], [-13.648, 9.332, 17.876], [-11.215, 5.888, 17.873], [-3.243, 1.265, 17.859], [-2.579, 7.011, 17.865], [-2.341, 6.661, 15.407], [-14.063, 3.213, 15.407], [-13.4, 8.96, 15.407], [-7.87, 7.81, 15.407], [-5.438, 4.362, 15.407], [-3.005, 0.915, 15.407], [-10.967, 5.512, 15.407], [-8.534, 2.064, 15.407], [-6.028, 1.856, 15.403], [-5.365, 7.602, 15.403], [-2.932, 4.155, 15.403], [-11.558, 3.006, 15.403], [-10.894, 8.752, 15.403], [-8.461, 5.304, 15.403], [-0.499, 0.707, 15.403], [-13.99, 6.453, 15.403], [-13.972, 6.426, 12.616], [-11.539, 2.979, 12.616], [-10.875, 8.725, 12.616], [-5.346, 7.576, 12.616], [-2.913, 4.128, 12.616], [-0.48, 0.68, 12.616], [-8.442, 5.277, 12.616], [-6.009, 1.83, 12.616], [-3.504, 1.622, 12.418], [-2.84, 7.368, 12.418], [-14.562, 3.92, 12.418], [-9.033, 2.771, 12.418], [-8.369, 8.517, 12.418], [-5.936, 5.07, 12.418], [-12.129, 0.472, 12.418], [-11.466, 6.219, 12.418], [-11.447, 6.192, 9.768], [-9.014, 2.744, 9.768], [-8.351, 8.491, 9.768], [-2.821, 7.341, 9.768], [-14.543, 3.894, 9.768], [-12.11, 0.446, 9.768], [-5.918, 5.043, 9.768], [-3.485, 1.595, 9.768], [-0.979, 1.387, 9.726], [-14.47, 7.134, 9.726], [-12.038, 3.686, 9.726], [-6.508, 2.536, 9.726], [-5.845, 8.283, 9.726], [-3.412, 4.835, 9.726], [-9.605, 0.238, 9.726], [-8.941, 5.984, 9.726], [-8.922, 5.958, 7.243], [-6.489, 2.51, 7.243], [-5.826, 8.256, 7.243], [-14.452, 7.107, 7.243], [-12.019, 3.659, 7.243], [-9.586, 0.211, 7.243], [-3.393, 4.808, 7.243], [-0.96, 1.36, 7.243], [-12.609, 1.153, 7.096], [-11.946, 6.899, 7.096], [-9.513, 3.451, 7.096], [-3.984, 2.302, 7.096], [-3.32, 8.048, 7.096], [-0.887, 4.6, 7.096], [-7.08, 0.004, 7.096], [-6.416, 5.75, 7.096]]}}], "run_times": ["starting structure from the learned potential PET-MAD, 2 runs (100 to 116 atoms): 54 to 58 s each on 16 vCPUs (AMD EPYC).", "r²SCAN+rVV10 relaxation in our DFT code, 2 runs (100 to 116 atoms): 944 to 1,820 s each on 60 vCPUs (Intel Xeon).", "r²SCAN+rVV10 single point in our DFT code, 2 runs (100 to 116 atoms): 152 to 352 s each on 60 vCPUs (AMD EPYC).", "r²SCAN+rVV10 single points on the whole and its two parts in our DFT code, 2 runs (100 to 116 atoms): 169 to 321 s each on 60 vCPUs (AMD EPYC, Intel Xeon)."]}